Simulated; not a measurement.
{"formula": "Na3Mg2P5O16", "space_group": "P2/c", "property": "orbital make-up of the electronic states", "method": {"name": "r²SCAN, with Löwdin's projections of the states", "program": "our DFT code", "known_error": "In our tests on 61 crystals, our DFT code and VASP agreed within 0.05 eV on a centre and 1 point on a share nine times in ten, but another choice of orbitals often changes a share by 10 to 60% of itself, and typically moves a centre by 0.1 eV, or by 0.3 for an early metal's d and 0.7 for a metal's p."}, "notes": ["Our DFT code projects the states on free atoms' orbitals, made orthogonal by Löwdin's method, and our own script averages over energy, so counts and shares are approximate.", "A shell's centre is the mean energy of the middle 80% of its filled states, over all its element's atoms, and its marks are the means around their 10% and 90% points. Its count includes its share of the bonds, so a formally empty shell has one too.", "What a shell has below the lowest energy that is counted, as in the 2s bands of N, O and F, is left out, so its count can be short.", "Energies are from the valence-band top, and states are counted down to −12 eV. A shell may have gaps between its marks, so its centre is a mean and needn't be a level. Weight in a distant band can pull a mark far out, and the centre too.", "The shares of the highest filled and the lowest empty state are means over any states that are degenerate with them. Those within 0.3 eV can differ, since a flatter band nearby can outweigh that state.", "The remaining notes are on the crystal's structure and ground state.", "The gap in r²SCAN is typically 20 to 30% too narrow, by our tests."], "caution": "Some of these results are doubtful; see the notes after them.", "structure": {"cell": {"a": 5.174, "b": 6.85, "c": 18.6, "beta": 90.11}, "sites": [["Na", "2e", 0, 0.0315, 0.25], ["Na", "4g", 0.248, 0.3543, 0.4677], ["Mg", "4g", 0.2304, 0.1779, 0.9085], ["P", "2f", 0.5, 0.7425, 0.25], ["P", "4g", 0.257, 0.4739, 0.63], ["P", "4g", 0.2735, 0.1214, 0.083], ["O", "4g", 0.016, 0.432, 0.891], ["O", "4g", 0.1004, 0.0254, 0.6197], ["O", "4g", 0.1573, 0.2165, 0.0165], ["O", "4g", 0.2884, 0.2993, 0.1438], ["O", "4g", 0.3059, 0.4022, 0.7103], ["O", "4g", 0.3386, 0.1465, 0.8019], ["O", "4g", 0.4478, 0.064, 0.4268], ["O", "4g", 0.4629, 0.3971, 0.5806]], "relaxed_in": "r²SCAN", "starting_structure": "a measured one from the Crystallography Open Database"}, "values": {"filled_shells": {"P 3p": {"electrons_per_atom": 1.1, "centre_eV": -5.48, "lower_mark_eV": -9.8, "upper_mark_eV": -2.3}, "O 2p": {"electrons_per_atom": 5.1, "centre_eV": -2.91, "lower_mark_eV": -6.7, "upper_mark_eV": -0.6}}, "shares_within_0.3_eV_of_the_valence_band_top_percent": {"O 2p": 98, "the rest": 2}, "shares_within_0.3_eV_of_the_conduction_band_bottom_percent": {"O 2p": 2, "P 3p": 1, "the rest": 97}, "shares_of_the_highest_filled_state_percent": {"O 2p": 98, "the rest": 1}, "shares_of_the_lowest_empty_state_percent": {"O 2p": 1, "the rest": 98}}, "ground_state": {"method": "r²SCAN", "program": "our DFT code", "energy_above_hull_meV_per_atom": 0, "magnetic_order": "none"}, "notes_on_the_results": {"notes": ["The rest of the states lies in shells that aren't named, such as most elements' outer s, or in no orbital, as between the atoms. At the conduction-band bottom it is so large that the named shells are a poor description. Most metals' empty p shells aren't projected on, so their neighbours' counts and shares take in part of that weight."]}, "run_times": {"this_property": ["Our DFT code, r²SCAN single point with density of states (52 atoms, 60 k-points, 264-point k-mesh for the density of states): 2.0 min on 16 vCPUs (AMD EPYC)."]}}